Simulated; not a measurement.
{"formula": "CuAl5S8", "space_group": "F-43m", "property": "relaxed structure and formation energy", "method": {"name": "r²SCAN", "program": "dft", "known_error": "On compounds other than oxides and halides in our tests, it missed measured formation enthalpies by 0.06 eV per atom and volumes by 1.6% on average. Its competing phases and elements may have used any of our builds. Put on one zero, their energies agreed within 0.13 meV per atom in nine of ten, but about one magnetic run in fifty ended in another state."}, "notes": ["A learned potential took the relaxation's first steps, and DFT finished it. No distortion of lower symmetry was looked for, except any that an order of spins or orbitals brings, so the crystal may be unstable against one.", "The hull is built from a list of measured and predicted phases of these elements, in the same method. Most of those were relaxed by a learned potential and then loosely by DFT, which in a few left the potential's cell as it was.", "In our tests the cohesive energies of 22 transition metals missed by 0.4 eV per atom on average, and a compound carries its elements' errors in proportion.", "A label such as Al1 counts that element's sites, in the structure's order.", "The formation energy is relative to fcc Cu, fcc Al and orthorhombic S₈.", "Our list of phases has no other structure of this formula, so none was compared.", "The relaxed crystal is itself among the listed phases, one from the Materials Project.", "r²SCAN puts Cu's and Ag's filled d levels too high, so such a compound's gap is typically 0.6 to 1.1 eV too narrow, and can close."], "values": {"formation_energy_eV_per_atom": -1.177, "energy_above_hull_meV_per_atom": 0, "cohesive_energy_eV_per_atom": 4.43, "band_gap_eV": 1.78, "gap_is_direct": false, "least_direct_gap_eV": 1.83, "density_g_per_cm3": 3.06, "volume_Å3_per_atom": 17.62, "magnetic_order": "none", "dimensions_of_bonding": 3, "is_polar": false, "nearest_neighbours_Å": {"Cu–S": 2.27, "Al–S": 2.3}, "neighbours": {"Cu": "4 S at 2.27 Å [CuS₄ tetrahedron]", "Al1": "4 S at 2.30 Å [AlS₄ tetrahedron]", "Al2": "6 S (3 at 2.36 and 3 at 2.48 Å) [AlS₆ octahedron, angles 83 to 93°]", "S1": "4 Al (1 at 2.30 and 3 at 2.48 Å)", "S2": "1 Cu at 2.27 Å and 3 Al at 2.36 Å"}, "shortest_distances_of_other_pairs_Å": {"Al–Al": 3.33}, "lowest_mixture_of_other_formulas": [{"formula": "Al2S3", "space_group": "I4_1/amd", "share_of_atoms": 0.714, "formation_energy_eV_per_atom": -1.244, "structure_is_from": "the Materials Project"}, {"formula": "CuAlS2", "space_group": "I-42d", "share_of_atoms": 0.286, "formation_energy_eV_per_atom": -0.971, "structure_is_from": "the Materials Project"}], "energy_above_that_mixture_meV_per_atom": -11}, "measured": ["Measured on Cu0.5Al2.5S4 (alloy, spinel, Fd-3m): density 3.06 g/cm³ (X-ray density)."], "structure": {"cell": {"a": 9.956}, "sites": [["Cu", "4a", 0, 0, 0], ["Al", "4c", 0.25, 0.25, 0.25], ["Al", "16e", 0.6317, 0.6317, 0.6317], ["S", "16e", 0.3832, 0.3832, 0.3832], ["S", "16e", 0.8683, 0.8683, 0.8683]], "relaxed_in": "r²SCAN", "before_relaxation": {"source": "a calculated one from the Materials Project", "space_group": "F-43m", "cell": {"a": 9.945}, "sites": [["Cu", "4a", 0, 0, 0], ["Al", "4c", 0.25, 0.25, 0.25], ["Al", "16e", 0.6317, 0.6317, 0.6317], ["S", "16e", 0.3833, 0.3833, 0.3833], ["S", "16e", 0.8683, 0.8683, 0.8683]]}}, "notes_on_the_results": {"notes": ["Through its 4 S, Cu shares corners with 12 Al. Through its 4 S, Al1 shares corners with 12 Al (Al–S–Al 120°). Through its 6 S, Al2 shares edges with 6 Al, and corners with 3 Cu and 3 Al (Al–S–Al 120°).", "No moments survive from a start with parallel spins.", "The band gap is indirect, from a point near k = (0.33, 0.33, 0) to Γ. At their nearest, the two edges' k-points lie 0.30 Å⁻¹ apart. The least direct gap lies at Γ. Here k is in the reciprocal axes of the conventional cell."]}, "run_times": {"relaxation_and_ground_state": ["The learned potential PET-MAD, first guess at the structure, which DFT may not use (14 atoms): 11 s on 4 vCPUs (Intel Xeon).", "r²SCAN single point, 2 runs (14 atoms): 6 s (6×6×6 k-mesh) and 7 s (4×4×4 k-mesh, spin-polarised) on 4 vCPUs (AMD EPYC).", "r²SCAN relaxation (14 atoms, 4×4×4 k-mesh, 4 steps): 11 s on 4 vCPUs (AMD EPYC).", "r²SCAN single point with band energies, 2 runs (14 atoms, 4×4×4 k-mesh): 10 s (bands at 9 k-points) and 12 s (bands at 21 k-points) on 4 vCPUs (AMD EPYC).", "Together these used 3.8 vCPU-minutes."]}}